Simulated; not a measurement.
{"formula": "Mg6RhAg2", "space_group": "P-3m1", "property": "orbital make-up of the electronic states", "method": {"name": "r²SCAN, with Löwdin's projections of the states", "program": "our DFT code", "known_error": "In our tests on 61 crystals, our DFT code and VASP agreed within 0.05 eV on a centre and 1 point on a share nine times in ten, but another choice of orbitals often changes a share by 10 to 60% of itself, and typically moves a centre by 0.1 eV, or by 0.3 for an early metal's d and 0.7 for a metal's p."}, "notes": ["Our DFT code projects the states on free atoms' orbitals, made orthogonal by Löwdin's method, and our own script averages over energy, so counts and shares are approximate.", "A shell's centre is the mean energy of the middle 80% of its filled states, over all its element's atoms, and its marks are the means around their 10% and 90% points. Its count includes its share of the bonds, so a formally empty shell has one too.", "Energies are from the Fermi level, and states are counted down to −12 eV. A shell may have gaps between its marks, so its centre is a mean and needn't be a level. Weight in a distant band can pull a mark far out, and the centre too.", "Densities of states are of both spins, and are converged to about 5%, except beside narrow peaks and in dips. Those at the Fermi level are averaged over about 0.1 eV, so beside a steep edge they take in its tail."], "caution": "Some of these results are doubtful; see the notes after them.", "structure": {"cell": {"a": 4.678, "c": 8.696}, "sites": [["Mg", "2c", 0, 0, 0.3009], ["Mg", "2d", "1/3", "2/3", 0.0874], ["Mg", "2d", "1/3", "2/3", 0.4431], ["Rh", "1a", 0, 0, 0], ["Ag", "2d", "1/3", "2/3", 0.7693]], "relaxed_in": "r²SCAN", "starting_structure": "a calculated one from the Alexandria database"}, "values": {"filled_shells": {"Rh 4d": {"electrons_per_atom": 9.0, "centre_eV": -1.87, "lower_mark_eV": -3.0, "upper_mark_eV": -1.0}, "Ag 4d": {"electrons_per_atom": 9.9, "centre_eV": -5.43, "lower_mark_eV": -5.7, "upper_mark_eV": -4.9}}, "states_at_the_fermi_level_per_eV_per_atom": 0.36, "mean_states_per_eV_per_atom_in_ranges_from_the_fermi_level": {"−1.5 to 0 eV": 0.43, "−0.3 to 0 eV": 0.38, "0 to 0.3 eV": 0.36, "0 to 1.5 eV": 0.28}, "shares_at_the_fermi_level_percent": {"Rh 4d": 18, "Ag 4d": 2, "the rest": 80}, "states_at_the_fermi_level_per_eV_per_atom_of_its_element": {"Rh 4d": 0.58, "Ag 4d": 0.038}}, "ground_state": {"method": "r²SCAN", "program": "our DFT code", "energy_above_hull_meV_per_atom": 65, "magnetic_order": "none"}, "notes_on_the_results": {"notes": ["Within 1.5 eV of the Fermi level the density of states, per eV and atom and averaged over about 0.1 eV, is highest (0.88) at the lower end of that range. Within 1.5 eV of the Fermi level it is lowest (0.24) at +1.25 eV.", "The rest of the states lies in shells that aren't named, such as most elements' outer s, or in no orbital, as between the atoms. At the Fermi level it is so large that the named shells are a poor description. Most metals' empty p shells aren't projected on, so their neighbours' counts and shares take in part of that weight."]}, "run_times": {"this_property": ["Our DFT code, r²SCAN single point with density of states (9 atoms, 324 k-points, 2,048-point k-mesh for the density of states): 13 s on 16 vCPUs (AMD EPYC)."]}}